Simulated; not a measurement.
{"material": "amorphous Ge₄₅Sb₁₈Se₃₇", "nominal_atomic_percent": {"Ge": 45.0, "Sb": 18.0, "Se": 37.0}, "how_its_cells_were_made": "A learned potential (a NEP) cooled 6 melts of about 100 atoms (starting temperature 1200 K) at 0.7 K/ps, under 0.3 GPa, and another, PET-MAD, annealed them. VASP, in r²SCAN+rVV10 without spin, then relaxed each glass's atoms and volume at 0 K. The melts were cooled under a load, which was chosen to bring six trial glasses near their measured densities. So fast a quench leaves more disorder than a real glass has, and the composition may really crystallise or unmix.", "cell": "Number 5 of 6. One cell's values scatter about the glass's.", "atoms_in_the_cell": {"Ge": 45, "Sb": 18, "Se": 37}, "structure": {"method": "A learned potential's quench, last relaxed in r²SCAN+rVV10 by our DFT code.", "cubic_cell_side_angstrom": 13.842, "positions_angstrom": {"Ge": [[12.37, 6.7, 9.71], [1.8, 0.03, 3.68], [4.12, 13.48, 0.53], [10.5, 3.58, 11.8], [8.9, 6.59, 2.66], [4.11, 12.2, 7.01], [2.9, 1.81, 0.58], [11.48, 1.85, 7.08], [3.67, 9.52, 9.81], [8.61, 6.44, 9.39], [12.62, 4.82, 0.97], [2.45, 9.43, 1.96], [10.42, 11.79, 13.29], [8.46, 2.33, 4.06], [0.6, 11.61, 3.78], [9.86, 3.31, 5.92], [8.68, 10.32, 11.94], [13.2, 1.94, 9.02], [9.52, 2.42, 1.81], [12.88, 11.26, 13.53], [6.76, 5.96, 1.44], [0.79, 4.04, 8.63], [13.57, 3.95, 4.79], [9.19, 1.39, 11.98], [8.42, 6.84, 11.84], [6.22, 3.41, 0.76], [6.76, 9.45, 8.03], [3.85, 10.25, 5.56], [0.79, 13.05, 13.33], [8.22, 12.79, 5.97], [0.09, 10.25, 1.78], [1.47, 9.79, 5.28], [9.91, 10.85, 3.22], [3.12, 5.13, 3.16], [6.39, 7.51, 13.28], [12.61, 13.01, 10.02], [7.68, 1.11, 0.25], [7.98, 5.02, 6.08], [11.48, 9.09, 10.15], [4.24, 8.02, 0.97], [8.71, 0.17, 9.81], [10.58, 13.35, 6.71], [6.53, 11.94, 7.63], [0.82, 0.84, 7.19], [10.54, 4.67, 2.35]], "Sb": [[2.56, 11.82, 9.15], [2.39, 3.48, 12.41], [3.83, 13.73, 10.86], [2.56, 5.95, 0.16], [7.02, 3.09, 9.9], [12.9, 7.97, 2.72], [11.96, 11.99, 4.76], [4.54, 1.73, 8.73], [10.64, 4.67, 9.3], [6.43, 5.44, 8.29], [13.7, 9.32, 7.42], [4.69, 10.57, 3.06], [9.22, 12.88, 1.55], [5.02, 8.0, 6.47], [4.28, 6.63, 11.63], [3.3, 0.78, 6.1], [1.28, 5.5, 6.38], [13.69, 7.04, 13.82]], "Se": [[8.64, 7.07, 5.03], [10.31, 12.33, 8.92], [3.39, 4.22, 5.49], [7.15, 9.73, 13.82], [8.33, 1.73, 8.0], [11.61, 9.73, 5.93], [12.56, 6.93, 7.29], [9.06, 4.94, 13.18], [6.18, 12.97, 13.45], [10.31, 8.37, 12.28], [5.08, 3.61, 12.39], [11.25, 0.02, 12.26], [0.77, 0.8, 1.29], [13.18, 1.58, 5.17], [3.15, 3.84, 9.3], [1.69, 7.84, 3.82], [2.79, 11.7, 13.53], [10.15, 8.68, 2.03], [4.16, 13.18, 2.98], [3.13, 7.74, 8.23], [13.73, 12.48, 7.25], [6.65, 12.76, 9.91], [1.26, 0.64, 11.39], [13.37, 10.51, 11.26], [11.08, 0.63, 2.43], [4.25, 2.81, 2.34], [7.21, 0.31, 4.3], [11.38, 4.94, 4.7], [2.68, 8.69, 11.78], [0.49, 3.89, 2.54], [8.15, 10.62, 4.84], [5.14, 6.95, 3.0], [0.63, 5.76, 10.34], [6.0, 9.26, 10.27], [12.59, 3.18, 13.09], [6.67, 3.89, 4.43], [9.01, 8.6, 8.31]]}}, "density": {"method": "The volume that VASP's r²SCAN+rVV10 gave after the learned potential's quench.", "known_error": "It was about 4% under the measured density in 32 chalcogenide glasses and films.", "g_per_cm3": 5.25}, "thermal_conductivity": {"method": "Calculated by the harmonic theory of Allen and Feldman, in r²SCAN+rVV10 without spin, by our plane-wave PAW DFT code. That relaxed the cell's atoms again at its volume, to 0.003 eV/Å, and found its force constants by perturbation theory, at 300 eV and Γ. They were interpolated to 4×4×4 wavevectors. The long-ranged forces of the Born charges are left out in this cell, where the filled and empty levels at that k-point, which may be a defect's, lie within 0.5 eV, and the levels there are smeared by 0.05 eV. A mode's diffusivity sums its couplings to the others by the heat flux, and we gave that sum's delta function a Gaussian's standard deviation of 0.4 meV, which is four spacings of the lower half of the modes. The modes have Bose–Einstein statistics, and the structure is frozen at every temperature. Anharmonicity, the long free paths of sound waves, any electrons' heat and a film's interfaces are left out.", "known_error": "It usually reads low, and it failed its check on changes. For about 35 chalcogenide glasses and films at room temperature, it gave a median of about 0.75 of the measured value, and 0.6 to 1.15 for eight in ten. Most bulk selenides read about 0.7, as did Ge₂Sb₂Te₅, the best-measured film, while one laboratory's films and two Te-rich glasses mostly read high. It followed the changes among bulk Ge–Ga–Se glasses, but among like tellurides it did worse than assuming none. Other temperatures are unchecked, and many such glasses soften or crystallise below 600 K.", "at_300_k_w_per_m_k": 0.217, "along_x_y_and_z_at_300_k_w_per_m_k": [0.211, 0.231, 0.209], "by_temperature_w_per_m_k": {"100 K": 0.195, "150 K": 0.208, "200 K": 0.213, "250 K": 0.216, "300 K": 0.217, "400 K": 0.219, "500 K": 0.219, "600 K": 0.22}}, "run_times": ["r²SCAN+rVV10 relaxation, perturbation theory and Allen–Feldman sums in our DFT code (100 atoms): 873 s on 16 vCPUs (AMD EPYC)."]}